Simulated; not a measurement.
{"material": "amorphous Fe₅₈B₂₄Co₁₈", "nominal_atomic_percent": {"B": 24.0, "Co": 18.0, "Fe": 58.0}, "how_its_cells_were_made": "The learned potential PET-OMat-S 1.0 cooled 4 melts of about 100 atoms (starting temperature 2300 to 2900 K) at 63 to 79 K/ps, with its pressure corrected to DFT's, to 45% of their starting temperature, and then to 300 K in a few ps. VASP, in r²SCAN at one k-point, with collinear spin from a ferromagnetic start, then relaxed each glass's atoms and volume at 0 K. So fast a quench leaves more disorder than a real glass has, and the composition may really crystallise or unmix.", "cell": "Number 2 of 4. One cell's values scatter about the glass's.", "atoms_in_the_cell": {"B": 24, "Co": 18, "Fe": 58}, "structure": {"method": "A learned potential's quench, relaxed in r²SCAN by VASP.", "cubic_cell_side_angstrom": 10.049, "positions_angstrom": {"B": [[1.22, 9.25, 8.36], [0.17, 1.96, 6.4], [5.81, 9.42, 8.54], [1.77, 8.97, 5.05], [5.27, 3.45, 8.47], [8.87, 7.5, 8.71], [4.25, 9.78, 7.56], [5.93, 7.55, 1.56], [5.36, 1.5, 0.87], [4.11, 3.45, 4.37], [4.78, 0.49, 2.17], [2.37, 4.21, 7.13], [2.96, 7.01, 8.62], [7.02, 2.13, 3.63], [6.98, 1.54, 5.3], [1.17, 2.7, 7.7], [4.01, 9.98, 3.55], [7.02, 5.86, 5.2], [4.25, 1.46, 6.91], [5.4, 4.61, 2.54], [0.59, 5.35, 4.19], [2.36, 3.62, 0.63], [8.4, 5.37, 2.02], [5.94, 6.18, 8.74]], "Co": [[7.11, 4.59, 8.7], [6.79, 6.19, 3.21], [1.0, 0.08, 6.43], [6.76, 2.71, 9.95], [7.17, 3.73, 2.19], [6.31, 3.78, 4.66], [1.08, 2.32, 9.71], [1.18, 2.01, 1.96], [4.25, 3.59, 6.42], [3.28, 8.96, 9.36], [8.68, 2.53, 5.16], [9.53, 6.68, 3.11], [7.7, 8.91, 7.71], [4.42, 6.31, 2.22], [1.42, 7.01, 5.11], [4.59, 6.98, 0.02], [7.1, 0.94, 1.82], [1.0, 7.48, 9.21]], "Fe": [[8.87, 4.05, 0.33], [1.31, 10.03, 0.37], [2.49, 0.83, 8.15], [8.6, 0.42, 6.25], [2.12, 6.4, 2.97], [9.03, 9.12, 10.03], [6.98, 7.72, 9.65], [6.5, 2.47, 7.11], [9.01, 2.36, 2.76], [5.14, 2.56, 2.62], [3.53, 8.51, 1.69], [1.17, 4.53, 9.03], [8.99, 2.89, 8.09], [9.87, 0.71, 8.35], [9.29, 6.27, 5.61], [7.75, 8.03, 4.93], [6.66, 5.66, 0.81], [2.59, 8.39, 7.02], [7.4, 0.8, 8.84], [6.06, 10.03, 6.43], [9.62, 0.03, 2.23], [3.97, 5.21, 8.55], [5.02, 1.67, 4.88], [1.41, 6.1, 7.27], [0.36, 4.12, 6.28], [9.26, 5.57, 8.18], [4.66, 3.83, 0.54], [8.66, 4.59, 3.99], [5.76, 8.84, 3.25], [3.57, 6.28, 6.41], [3.18, 2.96, 8.62], [2.46, 5.98, 0.54], [0.84, 3.32, 3.97], [4.71, 5.53, 4.41], [2.44, 4.7, 5.01], [5.74, 5.2, 6.81], [9.27, 6.46, 0.46], [9.04, 1.62, 0.47], [3.27, 1.5, 0.84], [9.88, 8.71, 4.31], [5.56, 7.55, 5.53], [5.63, 9.43, 0.61], [0.63, 4.72, 1.86], [7.86, 0.2, 3.96], [2.34, 2.25, 5.97], [4.96, 7.71, 7.83], [2.93, 1.83, 3.54], [9.86, 8.16, 6.99], [7.93, 8.21, 2.11], [1.92, 9.68, 3.02], [3.53, 7.98, 4.29], [3.16, 4.12, 2.52], [4.98, 1.26, 8.91], [3.44, 10.05, 5.54], [0.78, 7.96, 1.62], [7.94, 4.38, 6.41], [7.43, 6.74, 7.19], [0.47, 1.02, 4.37]]}}, "density": {"method": "The volume that VASP's r²SCAN gave after the learned potential's quench.", "known_error": "Against 31 measured amorphous metals it was 3% high on average, and its root-mean-square error in a change was 9%.", "g_per_cm3": 7.46}}